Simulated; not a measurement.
{"material": "Cu(111) on YPO₄(100) (zircon structure)", "family": "metal films on oxides and halides", "design": {"metal": "Cu(111)", "substrate": "YPO4(100)"}, "interface": "Cu(111) on YPO₄(100) (zircon structure)", "metal_structure": "fcc", "model": "A clean film on a clean face, at 0 K. It is strained to a common cell with at least six of its atoms to a layer, and never to a smaller one or a multiple of that, even where the two lattices match, so it usually meets the face at many different sites. The work of adhesion is the work to part them, or twice the metal's surface energy if that is less. The contact angle follows from it by the Young–Dupré equation.", "method": "r²SCAN+rVV10 with PAW at 450 eV, in the DFT code. The learned potential PET-MAD searched for the face's reconstruction and the film's placing, and DFT relaxed the lowest that it found, with the ceramic's lower half held and the film's outer layers rigid. There is no dipole correction. Each material's crystal and surface energy, and an insulator's band edges, were calculated once beforehand, and aren't among this design's timed runs.", "check_against_measurements": {"summary": "The work of adhesion was compared with published wetting, mostly read at second hand (Harding 1970, Ogino 1973, Li 1992, Gladkikh 2015, and others). Nearly all is of liquid drops, whose works were divided by 0.78, the median ratio of the liquids' measured tensions to the calculated surface energies. On 46 pairs, changes were 0.73 J/m² off, against 0.84 for predicting none, but changes of substrate alone were no better than predicting none, and Fe, Co and Ni on silica came out about 1 J/m² too low. So the least change is supported only for a change of metal. A single contact angle, fitted to all pairs, does better, at 0.60. Pairs that reacted in the laboratory were left out, though some are allowed here, such as Ti on MgO. The angle was not scored, and the height and the barrier are unchecked. Three pairs that were found later, on Y₂O₃ and BaTiO₃, were missed by 0.4 to 0.6 J/m², and leave those figures nearly as they are. Only 16 of the listed crystals were compared, so the rest are unchecked, as are films of Sb, Bi and compounds.", "properties": {"work of adhesion": {"bar": "missed, with an error in a change of 0.73 J/m² where at most 0.45 was allowed, and 73% of signs right where 80% were needed", "least_change_taken_as_resolved": "0.8 J/m²"}}, "failed": {"a work of adhesion's change between two substrates": "an error in a change of 0.68 J/m², against a bar of 0.45 and 0.60 for predicting no change"}}, "work_of_adhesion_J_per_m2": 0.74, "work_to_part_J_per_m2": 0.74, "work_to_part_before_sides_relax_J_per_m2": 0.9, "work_to_part_by_PET_MAD_J_per_m2": 0.48, "given_back_as_sides_relax_J_per_m2": {"film": 0.02, "ceramic": 0.13}, "contact_angle_degrees": 127, "metal_surface_energy_J_per_m2": 1.85, "ceramic_surface_energy_mean_of_both_faces_J_per_m2": 0.93, "first_layer_above_highest_ceramic_atom_angstrom": 2.02, "first_layer_to_nearest_ceramic_atom": {"Cu–O": {"least_angstrom": 2.09, "mean_angstrom": 2.81, "film_atoms": 15, "film_atoms_near_the_least": 4, "near_means_within_angstrom": 0.35}, "Cu–P": {"least_angstrom": 3.23, "mean_angstrom": 3.74, "film_atoms": 15, "film_atoms_near_the_least": 6, "near_means_within_angstrom": 0.35}, "Cu–Y": {"least_angstrom": 3.29, "mean_angstrom": 3.7, "film_atoms": 15, "film_atoms_near_the_least": 6, "near_means_within_angstrom": 0.35}}, "in_the_top_angstrom_of_a_cell_of_the_bare_face": "2 O", "area_angstrom2": 82.8, "film_principal_strains": [0.0512, -0.0438], "angle_as_laid_between_film_shortest_in_plane_bond_and_face_shortest_repeat_degrees": 0.0, "k_mesh": [3, 3, 1], "electron_barrier_with_HSE06_edges_eV": 3.61, "ceramic_HSE06_gap_on_its_mesh_eV": 7.91, "barrier_range_over_the_middle_atoms_eV": 0.12, "barrier_definition": "The bulk's HSE06 conduction edge, lined up on the electrostatic potential at the slab's middle atoms, less the slab's r²SCAN+rVV10 Fermi level. The range is the span of those atoms' line-ups. That span is between single sites of a thin, relaxed slab, and isn't the mean's error. In 173 test designs the innermost atoms alone moved the mean by at most about 0.25 eV.", "bulk_HSE06_and_r2SCAN_edges_seconds_on_16_CPUs": 46, "crystals": ["YPO₄ is indexed in I41/amd, with a = 6.876 Å, c = 6.019 Å, as DFT relaxed it. It started from the Crystallography Open Database's entry 1530427, which PET-MAD relaxed first."], "structure_relaxed_by_PET_MAD": {"cell_angstrom": [[6.019, 6.876, 0.0], [-6.019, 6.876, 0.0], [0.0, 0.0, 28.438]], "elements": ["O", "O", "O", "O", "P", "P", "O", "O", "O", "O", "O", "O", "Y", "Y", "Y", "Y", "P", "P", "O", "O", "O", "O", "O", "O", "O", "O", "O", "O", "P", "P", "O", "O", "O", "O", "O", "O", "Y", "Y", "Y", "Y", "P", "P", "O", "O", "O", "O", "O", "O", "O", "O", "O", "O", "P", "P", "O", "O", "O", "O", "O", "O", "Y", "Y", "Y", "Y", "P", "P", "O", "O", "O", "O", "O", "O", "Cu", "Cu", "Cu", "Cu", "Cu", "Cu", "Cu", "Cu", "Cu", "Cu", "Cu", "Cu", "Cu", "Cu", "Cu", "Cu", "Cu", "Cu", "Cu", "Cu", "Cu", "Cu", "Cu", "Cu", "Cu", "Cu", "Cu", "Cu", "Cu", "Cu", "Cu", "Cu", "Cu", "Cu", "Cu", "Cu", "Cu", "Cu", "Cu", "Cu", "Cu", "Cu", "Cu", "Cu", "Cu", "Cu", "Cu", "Cu", "Cu", "Cu", "Cu", "Cu", "Cu", "Cu", "Cu", "Cu", "Cu", "Cu", "Cu", "Cu"], "positions_angstrom": [[-2.498, 10.314, 5.5], [-2.498, 3.437, 5.5], [-2.018, 6.876, 5.5], [4.0, 6.876, 5.5], [-1.488, 10.315, 6.621], [-1.488, 3.439, 6.621], [-4.031, 8.064, 6.608], [1.987, 8.064, 6.608], [-0.482, 9.127, 6.607], [-0.482, 2.251, 6.607], [-0.484, 11.503, 6.606], [-0.484, 4.627, 6.606], [1.598, 3.438, 6.745], [1.598, 10.315, 6.745], [5.924, 6.877, 6.743], [-0.094, 6.877, 6.743], [-3.027, 6.876, 6.622], [2.992, 6.876, 6.622], [1.987, 5.688, 6.609], [-4.032, 5.688, 6.609], [-2.133, 6.876, 7.91], [3.885, 6.876, 7.91], [-2.38, 10.314, 7.911], [-2.38, 3.438, 7.911], [-5.48, 6.876, 8.936], [0.538, 6.876, 8.936], [0.966, 3.439, 8.935], [0.966, 10.316, 8.935], [-4.514, 6.876, 10.14], [1.505, 6.876, 10.14], [-0.959, 11.52, 10.14], [-0.959, 4.644, 10.14], [2.463, 5.671, 10.14], [-3.556, 5.671, 10.14], [-3.556, 8.082, 10.14], [2.463, 8.082, 10.14], [-1.505, 6.876, 10.14], [4.514, 6.876, 10.14], [3.009, 3.438, 10.14], [-3.009, 3.438, 10.14], [0.0, 3.438, 10.14], [-0.0, 10.315, 10.14], [-0.959, 9.109, 10.14], [-0.959, 2.233, 10.14], [0.954, 3.443, 11.366], [0.957, 10.322, 11.362], [-5.472, 6.871, 11.361], [0.55, 6.873, 11.366], [-2.445, 10.34, 12.395], [-2.435, 3.452, 12.381], [-2.07, 6.866, 12.401], [3.937, 6.874, 12.379], [-1.467, 10.306, 13.582], [-1.48, 3.435, 13.59], [-4.026, 8.089, 13.545], [2.003, 8.082, 13.583], [-0.491, 9.115, 13.549], [-0.503, 2.245, 13.589], [-0.513, 11.517, 13.622], [-0.521, 4.644, 13.626], [1.539, 3.446, 13.599], [1.542, 10.323, 13.576], [5.977, 6.88, 13.574], [-0.039, 6.881, 13.601], [-3.051, 6.899, 13.587], [2.98, 6.892, 13.586], [2.021, 5.684, 13.621], [-4.006, 5.688, 13.619], [-2.12, 6.96, 14.808], [3.956, 6.926, 14.767], [-2.406, 10.247, 14.795], [-2.456, 3.407, 14.771], [0.671, 14.332, 16.79], [-0.514, 12.053, 16.827], [4.254, 16.669, 16.746], [3.083, 14.316, 16.75], [-0.515, 16.612, 16.825], [-1.759, 14.314, 16.746], [-2.972, 12.045, 16.867], [1.824, 16.624, 16.844], [-1.734, 18.915, 16.868], [-2.943, 16.656, 16.742], [-4.197, 14.347, 16.795], [0.662, 18.918, 16.756], [1.835, 12.047, 16.817], [-5.361, 16.622, 16.794], [-0.509, 21.214, 16.84], [1.873, 15.179, 18.83], [0.655, 12.907, 18.856], [-0.559, 10.604, 18.829], [4.263, 15.225, 18.798], [0.653, 17.502, 18.851], [-0.557, 15.182, 18.824], [-1.752, 12.92, 18.834], [3.065, 17.485, 18.849], [-0.55, 19.782, 18.855], [-1.755, 17.478, 18.84], [-2.95, 15.215, 18.786], [1.859, 19.795, 18.841], [-2.957, 19.795, 18.833], [-4.153, 17.483, 18.827], [-5.361, 15.207, 18.857], [3.061, 16.069, 20.882], [1.857, 13.777, 20.882], [0.653, 11.485, 20.882], [-0.551, 9.193, 20.882], [1.857, 18.361, 20.882], [0.653, 16.069, 20.882], [-0.551, 13.777, 20.882], [-1.754, 11.485, 20.882], [0.653, 20.653, 20.882], [-0.551, 18.361, 20.882], [-1.754, 16.069, 20.882], [-2.958, 13.777, 20.882], [-1.754, 20.653, 20.882], [-2.958, 18.361, 20.882], [-4.162, 16.069, 20.882], [0.653, 14.541, 22.938], [-0.551, 12.249, 22.938], [4.264, 16.833, 22.938], [3.061, 14.541, 22.938], [-0.551, 16.833, 22.938], [-1.754, 14.541, 22.938], [-2.958, 12.249, 22.938], [1.857, 16.833, 22.938], [-1.754, 19.125, 22.938], [-2.958, 16.833, 22.938], [-4.162, 14.541, 22.938], [0.653, 19.125, 22.938], [1.857, 12.249, 22.938], [-5.366, 16.833, 22.938], [-0.551, 21.417, 22.938]]}, "structure_relaxed_by_DFT": {"cell_angstrom": [[6.019, 6.876, 0.0], [-6.019, 6.876, 0.0], [0.0, 0.0, 28.438]], "elements": ["O", "O", "O", "O", "P", "P", "O", "O", "O", "O", "O", "O", "Y", "Y", "Y", "Y", "P", "P", "O", "O", "O", "O", "O", "O", "O", "O", "O", "O", "P", "P", "O", "O", "O", "O", "O", "O", "Y", "Y", "Y", "Y", "P", "P", "O", "O", "O", "O", "O", "O", "O", "O", "O", "O", "P", "P", "O", "O", "O", "O", "O", "O", "Y", "Y", "Y", "Y", "P", "P", "O", "O", "O", "O", "O", "O", "Cu", "Cu", "Cu", "Cu", "Cu", "Cu", "Cu", "Cu", "Cu", "Cu", "Cu", "Cu", "Cu", "Cu", "Cu", "Cu", "Cu", "Cu", "Cu", "Cu", "Cu", "Cu", "Cu", "Cu", "Cu", "Cu", "Cu", "Cu", "Cu", "Cu", "Cu", "Cu", "Cu", "Cu", "Cu", "Cu", "Cu", "Cu", "Cu", "Cu", "Cu", "Cu", "Cu", "Cu", "Cu", "Cu", "Cu", "Cu", "Cu", "Cu", "Cu", "Cu", "Cu", "Cu", "Cu", "Cu", "Cu", "Cu", "Cu", "Cu"], "positions_angstrom": [[-2.498, 10.314, 5.5], [-2.498, 3.437, 5.5], [-2.018, 6.876, 5.5], [4.0, 6.876, 5.5], [-1.488, 10.315, 6.621], [-1.488, 3.439, 6.621], [-4.031, 8.064, 6.608], [1.987, 8.064, 6.608], [-0.482, 9.127, 6.607], [-0.482, 2.251, 6.607], [-0.484, 11.503, 6.606], [-0.484, 4.627, 6.606], [1.598, 3.438, 6.745], [1.598, 10.315, 6.745], [5.924, 6.877, 6.743], [-0.094, 6.877, 6.743], [-3.027, 6.876, 6.622], [2.992, 6.876, 6.622], [1.987, 5.688, 6.609], [-4.032, 5.688, 6.609], [-2.133, 6.876, 7.91], [3.885, 6.876, 7.91], [-2.38, 10.314, 7.911], [-2.38, 3.438, 7.911], [-5.48, 6.876, 8.936], [0.538, 6.876, 8.936], [0.966, 3.439, 8.935], [0.966, 10.316, 8.935], [-4.514, 6.876, 10.14], [1.505, 6.876, 10.14], [-0.959, 11.52, 10.14], [-0.959, 4.644, 10.14], [2.463, 5.671, 10.14], [-3.556, 5.671, 10.14], [-3.556, 8.082, 10.14], [2.463, 8.082, 10.14], [-1.505, 6.876, 10.14], [4.514, 6.876, 10.14], [3.009, 3.438, 10.14], [-3.009, 3.438, 10.14], [0.0, 3.438, 10.14], [0.0, 10.315, 10.14], [-0.959, 9.109, 10.14], [-0.959, 2.233, 10.14], [0.962, 3.442, 11.35], [0.965, 10.32, 11.347], [-5.479, 6.871, 11.346], [0.543, 6.873, 11.351], [-2.451, 10.334, 12.362], [-2.442, 3.452, 12.351], [-2.065, 6.863, 12.366], [3.943, 6.868, 12.351], [-1.469, 10.304, 13.55], [-1.482, 3.436, 13.558], [-4.027, 8.086, 13.508], [2.005, 8.079, 13.548], [-0.493, 9.113, 13.514], [-0.507, 2.244, 13.55], [-0.512, 11.514, 13.577], [-0.521, 4.643, 13.587], [1.546, 3.442, 13.605], [1.545, 10.319, 13.586], [5.974, 6.88, 13.588], [-0.047, 6.88, 13.61], [-3.051, 6.894, 13.552], [2.981, 6.887, 13.556], [2.021, 5.68, 13.587], [-4.009, 5.684, 13.577], [-2.12, 6.946, 14.769], [3.955, 6.917, 14.738], [-2.409, 10.253, 14.759], [-2.456, 3.413, 14.74], [0.67, 14.332, 16.795], [-0.512, 12.055, 16.812], [4.265, 16.676, 16.729], [3.076, 14.335, 16.73], [-0.507, 16.623, 16.811], [-1.749, 14.333, 16.731], [-2.973, 12.059, 16.843], [1.829, 16.626, 16.838], [-1.727, 18.934, 16.837], [-2.944, 16.669, 16.73], [-4.187, 14.355, 16.796], [0.664, 18.926, 16.774], [1.837, 12.055, 16.803], [-5.354, 16.628, 16.793], [-0.502, 21.224, 16.829], [1.876, 15.184, 18.821], [0.659, 12.91, 18.846], [-0.553, 10.612, 18.815], [4.266, 15.227, 18.777], [0.657, 17.505, 18.844], [-0.553, 15.188, 18.813], [-1.748, 12.918, 18.809], [3.069, 17.491, 18.824], [-0.547, 19.787, 18.839], [-1.749, 17.488, 18.814], [-2.945, 15.219, 18.772], [1.864, 19.798, 18.834], [-2.952, 19.796, 18.805], [-4.147, 17.491, 18.816], [-5.358, 15.21, 18.851], [3.065, 16.062, 20.857], [1.861, 13.77, 20.857], [0.658, 11.477, 20.857], [-0.546, 9.185, 20.857], [1.861, 18.354, 20.857], [0.658, 16.062, 20.857], [-0.546, 13.77, 20.857], [-1.75, 11.477, 20.857], [0.658, 20.646, 20.857], [-0.546, 18.354, 20.857], [-1.75, 16.062, 20.857], [-2.954, 13.77, 20.857], [-1.75, 20.646, 20.857], [-2.954, 18.354, 20.857], [-4.158, 16.062, 20.857], [0.658, 14.534, 22.913], [-0.546, 12.241, 22.913], [4.269, 16.826, 22.913], [3.065, 14.534, 22.913], [-0.546, 16.826, 22.913], [-1.75, 14.534, 22.913], [-2.954, 12.241, 22.913], [1.861, 16.826, 22.913], [-1.75, 19.118, 22.913], [-2.954, 16.826, 22.913], [-4.158, 14.534, 22.913], [0.658, 19.118, 22.913], [1.861, 12.241, 22.913], [-5.361, 16.826, 22.913], [-0.546, 21.41, 22.913]]}, "run_times": ["search of a film's placings with PET-MAD (132 atoms): 111 s on 16 vCPUs (Intel Xeon).", "r²SCAN+rVV10 relaxation of a slab, 5 runs (60 to 132 atoms): 47 to 420 s each on 16 vCPUs (AMD EPYC, Intel Xeon).", "r²SCAN+rVV10 levels of a slab (132 atoms): 152 s on 16 vCPUs (AMD EPYC)."]}